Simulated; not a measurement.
{"formula": "Cr23C6", "space_group": "Fm-3m", "property": "relaxed structure and ground state", "method": {"name": "r²SCAN", "program": "dft", "in_general": "The crystal is relaxed with density functional theory in a plane-wave PAW code, using r²SCAN, a meta-GGA functional, with spin. DFT starts from a learned potential's guess (PET-MAD or PET-OMat) where that lies near the starting structure, and from the starting structure too where the guess goes far. A few collinear magnetic orders are tried wherever a moment survives, and the relaxation keeps the starting symmetry unless such an order lowers it. All this is at 0 K, for perfectly ordered crystals, without zero-point energy, spin–orbit coupling, a Hubbard U or long-range dispersion forces.", "caveats": ["In our tests r²SCAN made most magnetic metals' net moments too large, a few by over half. A weak moment can be several times too large, and even a large one may not be real.", "r²SCAN puts the magnetic metals Cr, Fe and Co too low in energy beside many of their compounds, so one that has been made can seem unstable, most of all where that element is among its competing phases. In our tests, the formation energies of CoSb, Co₂P, Zr₂Co, HfCo₂, FeGe, FeSi and Cr₃Si lay about 0.1 to 0.2 eV per atom above measured ones, but those of Pt's alloys with Cr or Fe (CrPt₃, FePt, FePt₃ and Fe₃Pt) lay about as far below."]}, "notes": ["r²SCAN puts the magnetic metals Cr, Fe and Co too low in energy beside many of their compounds, so one that has been made can seem unstable, most of all where that element is among its competing phases. In our tests, the formation energies of CoSb, Co₂P, Zr₂Co, HfCo₂, FeGe, FeSi and Cr₃Si lay about 0.1 to 0.2 eV per atom above measured ones, but those of Pt's alloys with Cr or Fe (CrPt₃, FePt, FePt₃ and Fe₃Pt) lay about as far below.", "In our tests r²SCAN made most magnetic metals' net moments too large, a few by over half. A weak moment can be several times too large, and even a large one may not be real."], "values": {"volume_Å3_per_atom": 10.61, "density_g_per_cm3": 6.85, "formation_energy_eV_per_atom": 0.092, "cohesive_energy_eV_per_atom": 4.25, "band_gap_eV": 0.0, "magnetic_order": "ferrimagnetic", "net_spin_moment_μB_per_formula_unit": 1.7, "largest_atomic_spin_moment_μB": 2.4}, "structure": {"cell": {"a": 10.715}, "sites": [["Cr", "4a", 0, 0, 0], ["Cr", "8c", 0.25, 0.25, 0.25], ["Cr", "32f", 0.3824, 0.3824, 0.3824], ["Cr", "48h", 0, 0.17, 0.17], ["C", "24e", 0.2733, 0, 0]], "relaxed_in": "r²SCAN", "starting_structure": "a measured one from the Crystallography Open Database", "before_relaxation": {"space_group": "Fm-3m", "cell": {"a": 10.65}, "sites": [["Cr", "4a", 0, 0, 0], ["Cr", "8c", 0.25, 0.25, 0.25], ["Cr", "32f", 0.3809, 0.3809, 0.3809], ["Cr", "48h", 0, 0.1699, 0.1699], ["C", "24e", 0.2765, 0, 0]]}}, "measured": ["Measured at an unlisted temperature: a = 10.650 Å (Bowman et al., Acta Crystallographica B 28, 3102, 1972; COD 2107332). The relaxed volume is 1.8% larger. In the measured cell, the relaxed fractional coordinates put every atom within 0.04 Å of its measured place."], "notes_on_the_results": {"notes": ["Relaxed Cr₂₃C₆: space group Fm-3m, 29 atoms in the primitive cell, 10.61 Å³ per atom, 6.85 g/cm³", "Neighbours: Cr1 has 12 Cr at 2.58 Å. Cr2 has 16 Cr (4 at 2.46 and 12 at 2.94 Å). Cr3 has 3 C at 2.13 Å and 10 Cr (1 at 2.46, 3 at 2.52 and 6 at 2.66 Å). Cr4 has 2 C at 2.13 Å (153° apart) and 12 Cr at 2.42 to 2.94 Å. C has 8 Cr at 2.13 Å [CCr₈ square antiprism].", "Formation energy: 0.092 eV per atom, from antiferromagnetic bcc Cr (space group Im-3m) and graphite (space group P6_3/mmc).", "Cohesive energy: 4.25 eV per atom, from free atoms. The elements' own are Cr 3.49, C 7.61.", "Magnetism: undecided, since most of the net moment is that of Cr spins, alone or in chains or layers, on which the other spins' couplings largely cancel, and no order was obtained that differs only in that these alternate. The results here are for the one that ends lowest, which is ferrimagnetic, with a net moment of 1.70 μB per formula unit (μ₀M = 0.064 T). Spins are opposed in all of the Cr4–Cr4 pairs at 2.42 Å and in all of the Cr2–Cr3 pairs at 2.46 Å. The moments within atomic spheres, whose radii are about 0.4 of each atom's shortest bond and so grow with it, are Cr1 2.39; Cr2 2.26 and −2.40; Cr3 −1.90 to 1.88; Cr4 −1.68 to 1.77; C 0.04 and 0.01 μB.", "This is the lowest state found from 95 collinear starts. On one structure close to the final one, rougher runs with fewer k-points give the states these energies in meV per Cr, by the share of pairs that are opposed: this order (all of Cr4–Cr4 at 2.42 Å, all of Cr2–Cr3 at 2.46 Å and half of Cr1–Cr4 at 2.58 Å), −66; 2/3 of Cr4–Cr4 at 2.42 Å, all of Cr2–Cr3 at 2.46 Å and 2/3 of Cr1–Cr4 at 2.58 Å (0.9 to 2.5 μB on Cr), −12.3; none of Cr4–Cr4 at 2.42 Å, all of Cr2–Cr3 at 2.46 Å and all of Cr1–Cr4 at 2.58 Å (0.3 to 2.2 μB on Cr), 0. With each relaxed and with the full k-points, this state lies 35 meV per Cr below the state that parallel spins led to. Some spins of a parallel start turned over by themselves, so there is no relaxed parallel state to compare with. The list leaves out further states, from +5.4 up.", "This order strains the crystal by up to 0.3% and shifts atoms by up to 0.07 Å, which is averaged out in the structure above.", "Band gap (r²SCAN): none, so it is a metal. The density of states at the Fermi level, averaged over about 0.1 eV, is 0.51 per eV per atom. Its spin polarisation is 7%, in favour of the majority spin."]}, "run_times": {"this_calculation": ["The learned potential PET-OMat, first guess at the structure, which DFT may not use (29 atoms): 7 s on 4 vCPUs (Intel Xeon).", "r²SCAN single point, 5 runs (29 atoms, spin-polarised): from 33 s (3×3×3 k-mesh) to 87 s (5×5×5 k-mesh, light settings) on 4 vCPUs (AMD EPYC), summing to 5.5 min.", "r²SCAN single point, 68 runs (spin-polarised, light settings): from 14 s (29 atoms, 5×5×5 k-mesh) to 20 min (58 atoms, 64 k-points) on 16 vCPUs, summing to 3.9 h.", "r²SCAN single point, 11 runs (29 atoms, 5×5×5 k-mesh, spin-polarised, light settings): 3.3 to 10 min each on 32 vCPUs, summing to 62 min.", "r²SCAN relaxation, 3 runs (29 atoms, 5×5×5 k-mesh, spin-polarised): from 21 s (5 steps) to 9.0 min (12 steps) on 16 vCPUs (AMD EPYC), summing to 9.8 min.", "r²SCAN single point, 5 runs (29 atoms, light settings): from 15 s (5×5×5 k-mesh) to 41 s (5×5×5 k-mesh, spin-polarised) on 4 vCPUs (AMD EPYC), summing to 2.1 min.", "r²SCAN single point, 14 runs (29 atoms, spin-polarised): from 11 s (5×5×5 k-mesh, light settings) to 5.7 min (7×7×7 k-mesh) on 16 vCPUs, summing to 17 min.", "r²SCAN single point, with its SCF unconverged, 8 runs (spin-polarised, light settings): from 5.0 min to 17 min (both of those: 29 atoms, 5×5×5 k-mesh) on 16 vCPUs, summing to 76 min.", "r²SCAN relaxation (29 atoms, 5×5×5 k-mesh, spin-polarised, 15 steps): 54 min on 16 vCPUs (AMD EPYC).", "r²SCAN single point with band energies, 2 runs (29 atoms, 7×7×7 k-mesh, spin-polarised): 5.4 min (bands at 210 k-points) and 5.7 min (bands at 211 k-points) on 16 vCPUs (AMD EPYC).", "Together these used 141 vCPU-hours."]}}